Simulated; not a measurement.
{"formula": "MgTiN2", "space_group": "Pnma", "property": "band gap under pressure", "method": {"name": "r²SCAN, from cells of slightly less and more volume with the shape and atoms relaxed, at 0 K", "program": "dft", "known_error": "In our tests of r²SCAN on nine mostly stiff crystals without moments, the gap's dE/d ln V was on average 1.0 eV from the measured one and its dE/dP 7 meV per GPa, though a soft crystal's error per GPa can be many times that."}, "caution": "Some of these results are doubtful; see the notes after them.", "values": {"gap_slope_with_pressure_meV_per_GPa": -4.3, "gap_slope_with_log_volume_eV": 0.74, "least_direct_gap_slope_with_log_volume_eV": 0.74, "hydrostatic_bulk_modulus_GPa": 174}, "structure": {"cell": {"a": 6.073, "b": 4.258, "c": 7.077}, "sites": [["Mg", "4c", 0.0839, 0.25, 0.1198], ["Ti", "4c", 0.0772, 0.25, 0.6282], ["N", "4c", 0.4031, 0.25, 0.64], ["N", "4c", 0.4294, 0.25, 0.1117]], "relaxed_in": "r²SCAN", "starting_structure": "a calculated one from the Materials Project"}, "ground_state": {"method": "r²SCAN", "program": "dft", "energy_above_hull_meV_per_atom": 36, "band_gap_eV": 0.93, "magnetic_order": "none"}, "notes_on_the_results": {"notes": ["With 2% less and more volume (steps of 0.02 in ln V), and the shape and atoms relaxed, the pressure changes by +3.63 and −3.33 GPa, which is a bulk modulus of 174 GPa. Each 1% of volume changes a by 0.37%, b by 0.30% and c by 0.33%.", "The r²SCAN gap changes by −14 meV when squeezed and by +16 meV when stretched, so dE/d ln V is 0.74 eV and dE/dP is −4.3 meV per GPa.", "The gap stays direct, so the least direct gap has nearly the same slope.", "A slope of under 1 eV in the volume is within the method's error, so even its sign is unsure.", "The remaining notes are on the crystal's structure and ground state.", "The crystal lies 36 meV per atom above another structure of this formula, one from the Materials Project in space group R-3m.", "At its size, the gap in r²SCAN is typically 20 to 40% too narrow, by our tests, and can be under half the real one."]}, "run_times": {"this_property": ["r²SCAN relaxation in a fixed cell, 6 runs (16 atoms, 210 k-points): from 9 s (1 step) to 15 s (5 steps) on 16 vCPUs (AMD EPYC), summing to 73 s.", "r²SCAN single point with band energies, 2 runs (16 atoms, bands at 46 k-points): 14 s (120 k-points) and 15 s (144 k-points) on 4 vCPUs (AMD EPYC).", "r²SCAN single point with band energies (16 atoms, 120 k-points, bands at 54 k-points): 7 s on 16 vCPUs (AMD EPYC).", "Together these used 23 vCPU-minutes."]}}